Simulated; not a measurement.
{"formula": "MnIn(BO3)2", "space_group": "P-1", "property": "electronic permittivity and Born charges", "method": {"name": "HSE06 perturbation theory, with the ions held, on the structure from r²SCAN+U (U = 1.7 eV on Mn), in its magnetic order", "program": "dft", "known_error": "In our tests of HSE06 on 15 magnetic insulators, beside four in which it gave no value or didn't finish, the electronic permittivity was typically 6% from the measured one, and no crystal's mean error was much over 10%, except in two compounds of Eu, whose values were 20 and 51% too high."}, "notes": ["The indices and the reflectance, at normal incidence, hold well below the gap and above the vibrations, and the polarisability is by Clausius and Mossotti's relation. A single permittivity is a mean over directions, and the single index and the reflectance follow from the mean electronic permittivity. The principal indices are listed lowest first, and the birefringence is their spread.", "Tensors have x along a and y in the plane of a and b, and a Born tensor is that of the atom at its site's listed position, with a row for each direction of the field. An element's sites are numbered in the structure's order.", "The structure's stability wasn't tested in HSE06.", "The remaining notes are on the crystal's structure and ground state.", "In our tests on oxides, the gap in r²SCAN with a U missed measured ones by 0.5 eV on average, and was about as often too wide as too narrow.", "r²SCAN+U can choose the wrong magnetic order, or give one to a crystal that really has none."], "structure": {"cell": {"a": 4.661, "b": 4.73, "c": 5.626, "alpha": 89.87, "beta": 66.55, "gamma": 62.04}, "sites": [["Mn", "1a", 0, 0, 0], ["In", "1g", 0, 0.5, 0.5], ["B", "2i", 0.4956, 0.7575, 0.2366], ["O", "2i", 0.2042, 0.0363, 0.2335], ["O", "2i", 0.2166, 0.2231, 0.7641], ["O", "2i", 0.4985, 0.4699, 0.2517]], "relaxed_in": "r²SCAN+U (U = 1.7 eV on Mn)", "starting_structure": "a calculated one from the Alexandria database"}, "values": {"electronic_permittivity": 3.77, "refractive_index": 1.94, "principal_refractive_indices": [1.818, 1.953, 2.048], "birefringence": 0.23, "reflectance_below_the_gap": 0.103, "electronic_polarisability_Å3_per_formula_unit": 11.2, "electronic_permittivity_tensor": [[4.13, 0.17, 0.02], [0.17, 3.72, -0.24], [0.02, -0.24, 3.47]], "born_charges_e": [{"site": "Mn", "mean": 3.41, "tensor": [[3.72, 0.23, 0.03], [0.15, 3.21, -0.2], [0.02, -0.33, 3.32]]}, {"site": "In", "mean": 3.66, "tensor": [[3.49, 0.19, 0.1], [0.04, 3.58, -0.26], [0.06, 0, 3.91]]}, {"site": "B", "mean": 2.31, "tensor": [[3.21, -0.18, -0.03], [0.2, 2.9, -0.07], [-0.16, -0.29, 0.82]]}, {"site": "O1", "mean": -1.94, "tensor": [[-2.19, 0.58, -0.63], [0.44, -2.11, -0.17], [-0.5, -0.11, -1.52]]}, {"site": "O2", "mean": -1.98, "tensor": [[-2.73, -0.22, 0.26], [-0.32, -1.71, 0.61], [0.25, 0.53, -1.49]]}, {"site": "O3", "mean": -1.93, "tensor": [[-1.89, -0.39, 0.35], [-0.41, -2.47, -0.14], [0.37, 0.04, -1.42]]}]}, "ground_state": {"method": "r²SCAN+U", "program": "dft", "energy_above_hull_meV_per_atom": 10, "magnetic_order": "antiferromagnetic"}, "run_times": {"this_property": ["HSE06 single point (20 atoms, 24 k-points, spin-polarised): 2.7 min on 16 vCPUs (Intel Xeon).", "HSE06 DFPT permittivity and Born charges with their ground state (20 atoms, 24 k-points, further k-points of its own for the field's response, spin-polarised): 7.1 min on 16 vCPUs (Intel Xeon).", "Together these used 2.6 vCPU-hours."]}}